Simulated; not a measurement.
{"formula": "K2AgPu3O12", "space_group": "R-3m", "property": "relaxed structure and formation energy", "method": {"name": "r²SCAN+U (U = 1 eV on Pu)", "program": "dft", "known_error": "On 18 oxides and halides of Np and Pu in our tests, each left out of the fit of its elements' energies, it missed measured formation enthalpies by 0.04 eV per atom on average, but, partly against estimated enthalpies, it put some halides 0.05 to 0.27 too low."}, "notes": ["A learned potential took the relaxation's first steps, and DFT finished it. No distortion of lower symmetry was looked for, except any that an order of spins or orbitals brings, so the crystal may be unstable against one.", "The values with spin–orbit coupling rest on a further run, with no atom moved and the spins started along c. All the others leave it out.", "The hull is built from a list of measured and predicted phases of these elements, in the same method. Most of those were relaxed by a learned potential and then loosely by DFT, which in a few left the potential's cell as it was.", "The energies of the metals with a U, and of O₂, F₂ and Cl₂, each have a shift that is fitted to measured formation enthalpies.", "The density takes Pu's mass number as 244.", "A label such as O1 counts that element's sites, in the structure's order.", "The formation energy is relative to bcc K, fcc Ag, Pu's fitted energy and O₂'s fitted energy.", "Our list of phases has no other structure of this formula, so none was compared.", "The moments on plutonium are the spins alone, without the orbital moment, which opposes the spin and is usually as large or larger. The real moments on plutonium, and their order, may be quite different, or they may vanish.", "Plutonium has no stable isotope, so this crystal is radioactive.", "The formation energy isn't corrected for spin–orbit coupling.", "In our tests on NpO₂ and PuO₂, the gap in r²SCAN+U was 0.9 to 1.4 eV too narrow (against the measured gaps in McCleskey et al., J. Appl. Phys. 113, 013515, 2013).", "With spin–orbit coupling a gap in r²SCAN+U is usually too narrow, so it needn't be nearer the real one than the gap without.", "r²SCAN+U can choose the wrong magnetic order, or give one to a crystal that really has none."], "caution": "Some of these results are doubtful; see the notes after them.", "structure": {"cell": {"a": 7.892, "c": 15.991}, "sites": [["K", "6c", 0, 0, 0.3963], ["Ag", "3a", 0, 0, 0], ["Pu", "9d", 0.5, 0, 0.5], ["O", "18h", 0.1297, 0.8703, 0.1406], ["O", "18h", 0.1983, 0.8017, 0.9416]], "relaxed_in": "r²SCAN+U (U = 1 eV on Pu)", "before_relaxation": {"source": "a calculated one from the Alexandria database", "space_group": "R-3m", "cell": {"a": 8.015, "c": 17.28}, "sites": [["K", "6c", 0, 0, 0.3737], ["Ag", "3a", 0, 0, 0], ["Pu", "9d", 0.5, 0, 0.5], ["O", "18h", 0.1276, 0.8724, 0.1707], ["O", "18h", 0.1621, 0.8379, 0.9407]]}}, "values": {"formation_energy_eV_per_atom": -2.084, "energy_above_hull_meV_per_atom": 131, "band_gap_eV": 1.32, "gap_is_direct": false, "least_direct_gap_eV": 1.4, "density_g_per_cm3": 6.41, "volume_Å3_per_atom": 15.97, "magnetic_order": "ferrimagnetic", "kind_of_order_is_decided_in_this_method": false, "net_moment_μB_per_formula_unit": 1.0, "band_gap_with_spin_orbit_eV": 0.88, "dimensions_of_bonding": 3, "is_polar": false, "nearest_neighbours_Å": {"Pu–O": 1.78, "K–O": 2.68, "Ag–O": 2.86}, "neighbours": {"K": "9 O (3 at 2.68, 3 at 3.05 and 3 at 3.47 Å) and 1 K at 3.32 Å [6 more O at 3.97 Å]", "Ag": "12 O (6 at 2.86 and 6 at 2.87 Å) [distorted AgO₁₂ icosahedron]", "Pu": "6 O (2 at 1.78 and 4 at 2.11 Å, the nearest two 180° apart) [PuO₆ octahedron, uneven bonds, angles 87 to 93°]", "O1": "2 Pu at 2.11 Å (138° apart), 1 Ag at 2.86 Å and 2 K at 3.05 and 3.47 Å", "O2": "1 Pu at 1.78 Å, 1 K at 2.68 Å and 1 Ag at 2.87 Å"}, "shortest_distances_of_other_pairs_Å": {"Ag–Pu": 3.51, "Pu–Pu": 3.95}, "lowest_mixture_of_other_formulas": [{"formula": "K2Pu2O7", "space_group": "P-1", "share_of_atoms": 0.611, "formation_energy_eV_per_atom": -2.598, "structure_is_by_analogy": true}, {"formula": "PuO2", "space_group": "Fm-3m", "share_of_atoms": 0.167, "formation_energy_eV_per_atom": -3.613, "structure_is_from": "the Materials Project"}, {"formula": "AgO", "space_group": "P2_1/c", "share_of_atoms": 0.111, "formation_energy_eV_per_atom": -0.23, "structure_is_from": "the Materials Project"}, {"formula": "O2", "share_of_atoms": 0.111}], "energy_above_that_mixture_meV_per_atom": 131}, "notes_on_the_results": {"notes": ["The crystal's relaxation moved far from the starting structure.", "Through its 12 O, Ag shares faces with 6 Pu. Through its 6 O, Pu shares faces with 2 Ag, and corners with 4 Pu (Pu–O–Pu 138°). That count leaves out K.", "The magnetic order is undecided, since the lowest states are too close to rank with confidence.", "Occupations of the f shells' natural orbitals, out of 1 for each spin, with U = 1 eV on Pu: Pu, majority 0.99, 0.66, 0.40, 0.39, 0.28, 0.27, 0.17 and minority 0.60, 0.29 × 2, 0.22, 0.21, 0.16, 0.00. These 5f orbitals are found without spin–orbit coupling, which would mix them, so the real states are combinations of them.", "The electrons with a U may settle in several states, and this is the lowest that a search found in this cell.", "The band gap runs from the top of the valence bands at the zone-boundary point k = (0, 0, 1.5) in the minority spin to the bottom of the conduction bands at Γ in the other. The least direct gap within one spin lies at the zone-boundary point k = (0, 0, 1.5). Here k is in the reciprocal axes of the conventional cell."]}, "run_times": {"relaxation_and_ground_state": ["The learned potential PET-OMat, first guess at the structure, which DFT may not use (18 atoms): 11 s on 4 vCPUs (AMD EPYC).", "r²SCAN+U single point, 10 runs: from 14 s to 53 s (both of those: 18 atoms, 3×3×3 k-mesh, spin-polarised, light settings) on 4 vCPUs, summing to 6.2 min.", "r²SCAN+U single point, 13 runs (spin-polarised): from 18 s (36 atoms, 16 k-points, light settings) to 2.4 min (36 atoms, 98 k-points) on 16 vCPUs, summing to 9.2 min.", "r²SCAN+U search for the lowest filling of the orbitals, 2 runs (18 atoms, 2×2×2 k-mesh, spin-polarised, light settings): 32 s to 1.9 min each on 4 vCPUs.", "r²SCAN+U relaxation, 4 runs (18 atoms, spin-polarised): from 17 s (36 k-points, 2 steps) to 3.5 min (3×3×3 k-mesh, 19 steps) on 16 vCPUs, summing to 7.7 min.", "r²SCAN+U single point with band energies, 3 runs (18 atoms, spin-polarised): from 28 s (3×3×3 k-mesh, bands at 13 k-points) to 1.7 min (196 k-points, bands at 113 k-points) on 16 vCPUs (Intel Xeon), summing to 3.4 min.", "r²SCAN+U+SOC single point with band energies, 2 runs (18 atoms, 3×3×3 k-mesh): 2.5 min (bands at 13 k-points) and 13 min (with a search for the band edges over many further k-points) on 16 vCPUs (Intel Xeon).", "Together these used 10 vCPU-hours."]}}